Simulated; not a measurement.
{"formula": "NH4ScAs2O7", "space_group": "P2_1/c", "property": "band gap", "method": {"name": "HSE06, without phonons or spin–orbit coupling, but for the values that name the coupling", "program": "dft", "known_error": "In our tests on crystals other than halides to which it gave 4 to 6 eV, HSE06 missed 14 measured band gaps by 0.4 eV on average, nearly always too narrow, and 28 edges of absorption by as much, either way."}, "notes": ["Coordinates of k are in the reciprocal axes of the conventional cell."], "caution": "The crystal's structure or ground state is in some doubt; see the notes after the results.", "structure": {"cell": {"a": 7.826, "b": 10.795, "c": 8.851, "beta": 107.8}, "sites": [["N", "4e", 0.1793, 0.1552, 0.0542], ["H", "4e", 0.1075, 0.1221, 0.1264], ["H", "4e", 0.0989, 0.2122, -0.0314], ["H", "4e", 0.2113, 0.08, -0.0023], ["H", "4e", 0.2967, 0.1964, 0.1214], ["Sc", "4e", 0.238, 0.6055, 0.2591], ["As", "4e", 0.1321, 0.5937, 0.8298], ["As", "4e", 0.4411, 0.6332, 0.6915], ["O", "4e", 0.0054, 0.5153, 0.2749], ["O", "4e", 0.0822, 0.7315, 0.741], ["O", "4e", 0.1467, 0.5964, 0.019], ["O", "4e", 0.306, 0.6121, 0.5075], ["O", "4e", 0.3435, 0.5493, 0.8156], ["O", "4e", 0.3582, 0.0691, 0.776], ["O", "4e", 0.4591, 0.7199, 0.2565]], "relaxed_in": "r²SCAN", "starting_structure": "a measured one from the Crystallography Open Database"}, "values": {"band_gap_eV": 5.89, "gap_type": "indirect", "valence_top_at": "zone-boundary point k = (0.5, 0, 0)", "conduction_bottom_at": "Γ", "least_direct_gap_eV": 5.96, "least_direct_gap_at": "Γ", "band_gap_with_spin_orbit_eV": 5.9}, "ground_state": {"method": "r²SCAN", "program": "dft", "energy_above_hull_meV_per_atom": 20, "band_gap_eV": 4.66, "magnetic_order": "none"}, "notes_on_the_results": {"notes": ["The gap with spin–orbit coupling is HSE06's, plus the 0.01 eV that the coupling adds to the gap in r²SCAN on this structure.", "The remaining notes are on the crystal's structure and ground state.", "Learned potentials relaxed some other structures of this formula and put them higher, and DFT didn't calculate them, so one may still be lower."]}, "run_times": {"this_property": ["HSE06 single point with band energies (60 atoms, 8 k-points, bands at 4 k-points): 32 s on 32 vCPUs (AMD EPYC).", "r²SCAN+SOC single point with band energies (60 atoms, 16 k-points, with a search for the band edges over many further k-points): 43 s on 16 vCPUs (AMD EPYC).", "Together these used 29 vCPU-minutes.", "Of these, the runs added for a study of the band edges with spin–orbit coupling (methods run: r²SCAN+SOC) used 11 vCPU-minutes.", "A calculation may also rest on runs that weren't added for it."]}}